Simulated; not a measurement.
{"property": "binding of a point defect to a dislocation", "host": "GaAs", "host_structure": "zinc-blende", "dislocation": "perfect 60° dislocation", "burgers_vector": "1/2⟨110⟩, 4.01 Å long", "line": "⟨110⟩", "glide_plane": "{111}", "core": "As core", "form": "glide set, with a 5/7 ring and a single period (rings as seen along the line)", "defect": "Cd in place of Ga", "series": ["Substitutes for Ga, and its vacancy, at the perfect 60° dislocation (As core) in GaAs, by defect", "Cd in place of Ga at the dislocations of GaAs, by dislocation"], "definition": "The defect's energy in the perfect crystal less that at its best place found at the core, each over the same cell without it, so that a positive value means attraction. The defect is defined by the atoms added and removed, and may take any shape. The main value has the Fermi level at the middle of each method's own gap, and on each side the charge that HSE06 makes stable there, among those found. The cores' own bands keep their filling.", "cell": "A periodic cell of 576 atoms, 16.0 Å long along the line, has two straight dislocations of opposite sign. Each lies 20 Å from the nearest other, and the cell was strained to cancel its mean stress, except along the line. They were begun undissociated, and the cell is too small for widely split partials. The two cores are chemically unlike, and can carry opposite charges, which shifts each one's electrostatic potential. One dislocation takes the defect.", "method": "Plane-wave PAW DFT in our DFT code, at 0 K, with no vibrations or spin–orbit coupling. Every run has a cutoff of 330 eV (the middle of its fade, and below the program's default for many elements), with our DFT code's larger frozen core for As, and Gaussian smearing of 0.01 eV. r²SCAN relaxed the structures, at its own lattice. The values in HSE06 and a dielectric-dependent r²SCAN hybrid (8.6% exact exchange, which is 1/ε∞ in r²SCAN) are single points on those. Each supercell's energy follows our DFT code's search for lower electronic states, magnetic ones included. The reference is a perfect supercell of 576 atoms with the same length along the line. Forces are under 0.02 eV/Å, at the k-point (¼, ¼, ¼). Charged cells have Kumagai and Oba's correction, with r²SCAN's static permittivity (a mean of 13.7), and the two cells are aligned by the potential at the atoms farthest from the cores. A charge counts only where our own test finds its carriers bound to the defect, and not spread through the cell or along a core. A carrier that only a hybrid's own relaxation would trap is missed.", "search": "At the core the learned potential PET-MAD made 55 relaxations, from unlike sites and from random leaps. At each charge of the main search another learned potential relaxed 35 starts. DFT relaxed 28 structures: the lowest of those and some sites picked for their strain or bonding, and at other charges its own lowest and some with a bond opened, and some in or beside the form in which the clean core traps a pair of carriers. The perfect crystal was searched likewise, with 4 in DFT.", "known_errors": "This kind of calculation missed its small check against measurements. In Si, r²SCAN binds neutral O 44% and neutral B 90% more strongly than measured, and neutral Au 53% more weakly, though measurements average over sites. A weaker check of sites, mostly against images of nitride alloys, passed with 9 of 10: in eight cases in GaN, AlN and diamond (four from one experiment) r²SCAN puts the solute on the observed side of the core, as its size alone would, and in GaN it picks the dislocation that gathers more Al, but not the one that gathers more Mg. Binding energies in other hosts, and the charge levels, are unchecked. In 15 repeats, a cell with 1.8 times the atoms changed r²SCAN's binding by 0.025 eV (3%) on average, and by up to 0.08 eV (20%) for a charged dopant in GaAs. In 5, a longer line changed it by 0.016 eV (1%) on average. In 29 random cases, two searches from different seeds, one twice as wide and neither with exchanges of atoms, gave main values within 0.05 eV in 25. For a vacancy and an interstitial in SiC they differed by 0.6 and 0.7 eV (19 and 66%). In 6 cases the energy at some charge differed by over 0.1 eV, so the other charges and the levels are less sure. On 67 bindings in 14 semiconductors, r²SCAN in VASP differed by 0.024 eV (2%) on average, and at most by 0.18 eV (43%), for Cu in InP. That leaves out five in which VASP ended in another spin state, and those in which it gave no value. In 58 tests of r²SCAN, PBEsol and RPBE on small cells, these settings gave forces within 0.5% of those at 600 eV with the default cores.", "doubts": ["A charged defect's binding here includes the electrostatic potential of a charged line, which depends on the distance to the other core, and in a real crystal on its screening."], "charge": {"at_the_core": -1, "in_the_perfect_crystal": -1}, "binding_energy_eV": {"r²SCAN": 0.76, "HSE06": 0.76, "dielectric-dependent r²SCAN hybrid": 0.79}, "agreement": "All find attraction. They span 0.03 eV, or 4% of their mean size.", "by_charge": {"+3": {"r²SCAN at the core": "leaves holes in a band", "r²SCAN in the perfect crystal": "not calculated"}, "+2": {"r²SCAN at the core": "leaves holes in a band", "r²SCAN in the perfect crystal": "not calculated"}, "+1": {"r²SCAN at the core": "4 As at 2.62–2.71 Å, 0.0 μB", "r²SCAN in the perfect crystal": "leaves holes in a band"}, "0": {"r²SCAN at the core": "4 As at 2.61–2.70 Å, 1.0 μB", "r²SCAN in the perfect crystal": "leaves holes in a band"}, "−1": {"r²SCAN at the core": "4 As at 2.62–2.71 Å, 0.0 μB", "r²SCAN in the perfect crystal": "4 As at 2.58 Å, 0.0 μB", "binding_eV": {"r²SCAN": 0.76, "HSE06": 0.76}}}, "charge_levels": {"about": "Transitions between the charges that count, in eV above the perfect crystal's valence edge, so with no shallow, hydrogen-like ones. HSE06 has only the charges that r²SCAN makes stable, or nearly so, in or near its gap, at the core or in the crystal. The core's are given only within the window in which the clean core stays neutral, as judged by the clean array's bands and by opening or forming a bond to trap two carriers, with like trials of one. Here it's narrowed by a deeper trap, which separate runs found by relaxing a guest's charged form without the guest.", "r²SCAN": {"crystal's_gap": 0.96, "in_the_perfect_crystal": "none found", "window": [0.16, 0.72], "at_the_core": {"+1/−1": 0.37}, "binding_eV_with_the_Fermi_level_at_the_window's_ends": [1.18, 0.76]}, "HSE06": {"crystal's_gap": 1.36, "in_the_perfect_crystal": "none found", "window": [0.39, 1.08], "at_the_core": {"+1/−1": 0.61}, "binding_eV_with_the_Fermi_level_at_the_window's_ends": [1.2, 0.76]}}, "by_place": {"about": "r²SCAN's binding at each unlike place that it relaxed, with the charge −1 there and in the perfect crystal. It leaves out 1 where the defect didn't hold that charge or the other dislocation changed, which may be lower. ", "columns": ["x from the core's middle (Å)", "y", "the clean site's volume (% over the crystal's)", "nearest atoms", "binding (eV)"], "rows": [[0.7, 3.7, 10.9, "4 As at 2.62–2.71 Å", 0.76], [-3.0, 3.9, 4.9, "4 As at 2.61–2.67 Å", 0.39], [-2.6, 0.8, -1.8, "4 As at 2.58–2.64 Å", 0.23], [-8.6, 10.6, 0.2, "4 As at 2.58 Å", 0.0, "between the dislocations"], [1.1, -2.5, -6.3, "4 As at 2.56–2.58 Å", -0.48]]}, "structures_in_r²SCAN": {"about": "Of the main states. Atoms are given in Å from the guest, with z along the line, and at the core y normal to {111}. The crystal's nearest neighbours are 2.45 Å apart. A Löwdin charge depends on its basis, and suits only a comparison of the two places.", "clean_core": {"period_ang": 4.01, "in_8.02_ang_of_line": {"rings_of_3_4_5_or_7_atoms": {"5": 2, "7": 6}, "atoms_without_their_four_usual_neighbours": {"As bonded to 1 As and 2 Ga": 2, "As bonded to 1 As and 3 Ga": 2}}, "shortest_and_longest_bonds_ang": {"Ga–As": [2.38, 2.63], "As–As": [2.46, 2.46]}, "least_and_greatest_bond_angle_deg": [83, 137]}, "at_the_core": {"ang_from_the_core's_middle": 3.8, "side": "away from the extra half-plane (stretched)", "clean_site's_Voronoi_volume_percent_over_the_crystal's": 10.9, "clean_site's_neighbours": {"As": 4}, "electron's_potential_energy_at_the_clean_site_over_the_far_atoms'_eV": -0.2, "nearest_atoms": "4 As at 2.62–2.71 Å", "ang_off_its_site": 0.13, "host_atoms_that_moved_over_0.3_bonds": 0, "Lowdin_charge_e": 1.25, "moment_added_to_the_cell_muB": 0.0, "charge_correction_eV": 0.05, "atoms": ["Cd 0.00 0.00 0.00", "As 1.46 -0.70 -2.05", "As 1.49 -0.71 2.09", "As -2.61 -0.68 -0.17", "As 0.05 2.71 -0.05", "Ga 0.15 0.06 3.98", "Ga 0.14 0.06 -4.03", "Ga -3.67 0.23 1.83", "As -0.12 -4.00 -0.92", "Ga 1.89 -3.13 -1.92", "Ga -1.12 3.55 1.91", "Ga 3.72 0.25 -1.91", "Ga -1.11 3.55 -2.05", "Ga -3.67 0.24 -2.17", "Ga 1.93 -3.13 2.18", "Ga 2.36 3.58 0.02", "Ga 3.74 0.25 2.16"]}, "in_the_perfect_crystal": {"nearest_atoms": "4 As at 2.58 Å", "ang_off_its_site": 0.0, "host_atoms_that_moved_over_0.3_bonds": 0, "Lowdin_charge_e": 1.29, "moment_added_to_the_cell_muB": 0.0, "charge_correction_eV": 0.06, "atoms": ["Cd 0.00 0.00 0.00", "As 1.22 -0.86 2.10", "As 1.22 -0.86 -2.10", "As 0.00 2.58 0.00", "As -2.43 -0.86 0.00", "Ga 0.03 -0.02 4.02", "Ga 0.03 -0.02 -4.02", "Ga -3.50 -0.02 -2.00", "Ga -3.50 -0.02 2.00", "Ga -1.15 3.31 2.00", "Ga -1.15 3.31 -2.00", "Ga 2.31 3.31 0.00", "Ga -2.35 -3.28 0.00", "Ga 3.48 -0.02 2.03", "Ga 3.48 -0.02 -2.03", "Ga 1.18 -3.28 2.03", "Ga 1.18 -3.28 -2.03"]}}, "run_times": ["r²SCAN relaxation of the host alone in the dipole's cell, with a search for lower electronic states, in our DFT code (576 atoms): 45 s on one H200.", "a search of a defect's sites and shapes, with the learned potential PET-MAD, 2 runs (576 atoms): 208 to 430 s each on 16 vCPUs (AMD EPYC).", "r²SCAN relaxation of the defect in the dipole's cell, with a search for lower electronic states, in our DFT code, 28 runs (576 atoms): 48 to 126 s each on one H100.", "relaxations with a learned potential, and not DFT, 8 runs (576 atoms): 4 to 9 s each on one shared H100.", "r²SCAN relaxation of the host after the guest has left, in the dipole's cell, with a search for lower electronic states, in our DFT code, 4 runs (576 atoms): 49 to 65 s each on one H100.", "HSE06 single point of the defect in the dipole's cell, with a search for lower electronic states, in our DFT code, 2 runs (576 atoms): 97 to 108 s each on one H100.", "HSE06 single point of the host alone in the dipole's cell, with a search for lower electronic states, in our DFT code (576 atoms): 92 s on one H200.", "r²SCAN relaxation of carriers that the clean core traps, in the dipole's cell, with a search for lower electronic states, in our DFT code (576 atoms): 54 s on one H200.", "r²SCAN relaxation of carriers that the clean core traps, in the dipole's cell, with a search for lower electronic states, in our DFT code, 7 runs (576 atoms): 51 to 119 s each on one H100.", "dielectric-dependent r²SCAN hybrid single point of the defect in the dipole's cell, with a search for lower electronic states, in our DFT code (576 atoms): 128 s on one H100.", "dielectric-dependent r²SCAN hybrid single point of the host alone in the dipole's cell, with a search for lower electronic states, in our DFT code (576 atoms): 111 s on one H200.", "r²SCAN relaxation of the host alone in the perfect supercell, with a search for lower electronic states, in our DFT code (576 atoms): 41 s on one H100.", "r²SCAN relaxation of the defect in the perfect supercell, with a search for lower electronic states, in our DFT code, 4 runs (576 atoms): 44 to 88 s each on one H100.", "HSE06 single point of the defect in the perfect supercell, with a search for lower electronic states, in our DFT code (576 atoms): 101 s on one H100.", "HSE06 single point of the host alone in the perfect supercell, with a search for lower electronic states, in our DFT code (576 atoms): 87 s on one H200.", "dielectric-dependent r²SCAN hybrid single point of the defect in the perfect supercell, with a search for lower electronic states, in our DFT code (576 atoms): 128 s on one H100.", "dielectric-dependent r²SCAN hybrid single point of the host alone in the perfect supercell, with a search for lower electronic states, in our DFT code (576 atoms): 114 s on one H200."]}